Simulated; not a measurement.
{"formula": "GaSe", "space_group": "R3m", "property": "point defect", "of": {"defect": "S on Se's site", "site": ["Se", "3a", 0, 0, 0.2853]}, "method": {"name": "r²SCAN+rVV10 supercell at one k-point, searched from several starting structures in PBEsol, corrected for its size, and set against HSE06's band edges, with the energies of the states that are stable or nearly so from a larger supercell of 128 atoms", "program": "VASP 6.6.1, with our DFT code for the band edges and the permittivity, and pydefect 0.10.1 for the correction", "known_error": "This sort of defect wasn't checked systematically, but donors' levels deeper than 0.1 eV were 0.4 eV from measured ones on average, and anion vacancies' 0.6 eV; formation energies were 0.5 eV off for Schottky and Frenkel pairs, nearly all in halides, and a like calculation of neutral oxygen vacancies was 0.8 eV off; those tests had no larger supercell."}, "notes": ["An electron that might trap itself beside it wasn't sought. Only the nearest neighbours are listed, so longer bonds may be left out. An element's sites are numbered in the order in which the structure lists them.", "The remaining notes are on the crystal's structure and ground state.", "The gap in r²SCAN+rVV10 is typically 20 to 30% too narrow, by our tests."], "values": {"host_band_gap_eV": 1.84, "stable_charges": [0], "transition_levels": [], "formation_energy_with_fermi_level_at_valence_band_top_eV": {"0": 0.06, "-2": 4.08}, "formation_energy_with_fermi_level_in_mid_gap_eV": 0.06, "growth_for_these_energies": {"favours_the_defect": "most", "chemical_potentials_from_elements_at_0_K_eV": {"S": -0.95, "Se": -0.75}, "in_equilibrium_with": ["solid GaS from the Materials Project"]}}, "structure": {"cell": {"a": 3.755, "c": 24.09}, "sites": [["Ga", "3a", 0, 0, 0], ["Ga", "3a", 0, 0, 0.1009], ["Se", "3a", 0, 0, 0.2853], ["Se", "3a", 0, 0, 0.4823]], "relaxed_in": "r²SCAN+rVV10", "starting_structure": "a calculated one from the Materials Project"}, "ground_state": {"method": "r²SCAN+rVV10", "program": "our DFT code", "energy_above_hull_meV_per_atom": 0, "magnetic_order": "none"}, "notes_on_the_results": {"notes": ["Charges from +2 to −2 were calculated, in a supercell of 48 atoms whose images lie 11.2 Å apart. There, at one mean-value k-point, away from Γ, VASP relaxed 30 defect structures with PBEsol, and then, with r²SCAN+rVV10, the best at each charge that the defect held. A relaxation stops, often at its first step in the second functional, once it is predicted to gain under 4 meV more in the first or 8 meV in the second, and that gain is counted. One that runs out of steps may have up to 50 meV left. The size correction (after Kumagai and Oba) uses a static permittivity of 6.1 to 10.4 by axis. Each of two sites of Se had its own search through the charges. The numbers here are for the site Se1, on which the defect costs least in r²SCAN+rVV10, to within 0.1 eV, in mid-gap.", "Aligned by the mean electrostatic potential, HSE06's valence-band top lies 0.18 eV below r²SCAN+rVV10's, and its conduction-band bottom 0.26 eV above r²SCAN+rVV10's, whose gap is 1.40 eV with the supercell's settings. Unless it is said below, a deep level stays put while those edges move, so its depth changes by that edge's shift.", "With r²SCAN+rVV10, VASP also relaxed the states that are stable or nearly so in a larger supercell, of 128 atoms whose images lie 15.0 Å apart, and corrected them likewise. That changed their energies by 0.00 eV at 0. The results include those changes, while the structures and any other state's energy are the first cell's. Counting from the valence-band top, the first cell alone gave no level in the gap.", "The defect is neutral at every Fermi level, with no level in the gap. No negative state was found to be stable in the gap (though the crossing (0/−2) lies only 0.17 eV inside the conduction band).", "At a charge of 0, it has 3 Ga at 2.35 Å, where Se had 3 Ga at 2.46 Å.", "At a charge of −2 it or the atoms near it can rearrange, but the best such structure that was found misses being stable by 0.34 eV where it comes nearest: it has 2 Ga at 2.24 Å, where Se had 3 Ga at 2.46 Å, and one Ga atom has moved 1.4 Å away from the defect's site.", "The levels on the other site are only for information, and are from r²SCAN+rVV10's energies in the first supercell, counted from HSE06's valence-band top. On Se2 it costs as much in mid-gap, and has no level in the gap."]}, "run_times": {"this_property": ["Our DFT code, r²SCAN single point, 2 runs (4 atoms): 5 s (100 k-points) and 12 s (400 k-points) on 4 vCPUs.", "Our DFT code, r²SCAN single point with band energies, 4 runs (4 atoms): from 7 s (100 k-points, bands at 25 k-points) to 11 s (100 k-points, bands at 80 k-points) on 4 vCPUs, summing to 36 s.", "Our DFT code, HSE06 single point with band energies (4 atoms, 196 k-points, bands at 2 k-points): 23 s on 16 vCPUs (AMD EPYC).", "Our DFT code, r²SCAN DFPT Γ-point phonons, permittivity and Born charges with their ground state (4 atoms, 256 k-points, 864-point k-mesh for the density and further k-points of its own for the field's response): 31 s on 16 vCPUs (AMD EPYC).", "pydefect, finite-size charge corrections, 28 runs: 2 to 4 s each on 4 vCPUs, summing to 75 s.", "Its runs, timed or not, include those on the perfect crystal, and any on an element, but not those behind its hull of competing phases."]}}